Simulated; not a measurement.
{"formula": "Na2SrPbF6", "space_group": "R3", "property": "effective masses", "method": {"name": "r²SCAN without spin–orbit coupling or phonons, as the bare bands' conductivity masses, averaged over each edge's carriers at 300 K", "program": "The DFT code and BoltzTraP2 26.3.1"}, "notes": ["A carrier's mass is the harmonic mean over directions.", "The distance to the next band is the least at one k-point, among the states within 0.1 eV of the edge.", "Spin–orbit coupling on its heavy atoms can change the masses markedly.", "Coordinates of k are in the reciprocal axes of the conventional cell.", "The remaining notes are on the crystal's structure and ground state.", "Without spin–orbit coupling, the gap in r²SCAN of a halide of Tl or Pb is typically about 10% too narrow.", "With spin–orbit coupling a gap in r²SCAN is usually too narrow, so it needn't be nearer the real one than the gap without."], "caution": "Some of these results are doubtful; see the notes after them.", "values": {"electron_mass_mₑ": 0.91, "electron_masses_by_direction_mₑ": {"in the ab plane": 1.2, "along c": 0.62}, "electron_density_of_states_mass_mₑ": 0.93, "effective_density_of_conduction_states_at_300_K_per_cm3": 2.3e+19, "conduction_bottom_at": "zone-boundary point k = (0, 0, 1.5)", "distance_to_the_next_conduction_band_eV": 1.59, "hole_mass_mₑ": 7.7, "hole_masses_by_direction_mₑ": {"in the ab plane": 16, "along c": 3.8}, "hole_density_of_states_mass_mₑ": 17, "effective_density_of_valence_states_at_300_K_per_cm3": 1.7e+21, "valence_top_at": "near k = (0.29, −0.05, 1.48)", "distance_to_the_next_valence_band_eV": 1.48}, "structure": {"cell": {"a": 6.041, "c": 14.847}, "sites": [["Na", "3a", 0, 0, 0], ["Na", "3a", 0, 0, 0.5004], ["Sr", "3a", 0, 0, 0.2211], ["Pb", "3a", 0, 0, 0.7237], ["F", "9b", 0.0252, 0.7321, 0.6071], ["F", "9b", 0.029, 0.4091, 0.769]], "relaxed_in": "r²SCAN", "starting_structure": "a calculated one from the Alexandria database"}, "ground_state": {"method": "r²SCAN", "program": "dft", "energy_above_hull_meV_per_atom": 58, "magnetic_order": "none"}, "notes_on_the_results": {"on_the_method": {"known_error": "We have no test on bands as narrow as its holes', whose masses depend strongly on the functional, and whose real carriers often hop as small polarons."}}, "run_times": {"this_property": ["r²SCAN single point with band energies, 3 runs (10 atoms, 4×4×4 k-mesh): from 7 s (bands at 1 k-point) to 22 s (bands at 135 k-points) on 4 vCPUs (Intel Xeon), summing to 46 s.", "r²SCAN single point with band energies, 3 runs (10 atoms, 4×4×4 k-mesh): from 13 s (bands at 289 k-points) to 16 s (bands at 320 k-points) on 16 vCPUs (Intel Xeon), summing to 43 s.", "BoltzTraP2, band interpolation and Boltzmann transport (10 atoms, 2 bands, 452 irreducible k-points): 5 s on 4 vCPUs (Intel Xeon).", "Together these used 15 vCPU-minutes."]}}